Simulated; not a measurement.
{"formula": "ThSi2", "space_group": "P6/mmm", "property": "relaxed structure and ground state", "method": {"name": "BLYP", "program": "dft", "in_general": "The crystal is relaxed with density functional theory in a plane-wave PAW code, using BLYP, a GGA functional, with spin. DFT starts from a learned potential's guess (PET-MAD or PET-OMat) where that lies near the starting structure, and from the starting structure too where the guess goes far. A few collinear magnetic orders are tried wherever a moment survives, and the relaxation keeps the starting symmetry unless such an order lowers it. All this is at 0 K, for perfectly ordered crystals, without zero-point energy, spin–orbit coupling, a Hubbard U or long-range dispersion forces.", "caveats": ["Real samples usually lack some of their Si. This is the ideal structure, with none missing."]}, "notes": ["Thorium has no stable isotope, so this crystal is radioactive."], "values": {"volume_Å3_per_atom": 21.7, "density_g_per_cm3": 7.35, "formation_energy_eV_per_atom": -0.385, "band_gap_eV": 0.0, "magnetic_order": "none"}, "structure": {"cell": {"a": 4.211, "c": 4.238}, "sites": [["Th", "1a", 0, 0, 0], ["Si", "2d", "1/3", "2/3", 0.5]], "relaxed_in": "BLYP", "starting_structure": "a measured one from the Crystallography Open Database", "before_relaxation": {"space_group": "P6/mmm", "cell": {"a": 4.136, "c": 4.126}, "sites": [["Th", "1a", 0, 0, 0], ["Si", "2d", "1/3", "2/3", 0.5]]}}, "measured": ["Measured at an unlisted temperature: a = 4.136 Å and c = 4.126 Å (Brown, Acta Crystallographica 14, 860, 1961; COD 2310354). The relaxed volume is 6.5% larger."], "notes_on_the_results": {"notes": ["Relaxed ThSi₂: space group P6/mmm, 3 atoms in the primitive cell, 21.70 Å³ per atom, 7.35 g/cm³", "Neighbours: Th has 12 Si at 3.23 Å. Si has 3 Si at 2.43 Å and 6 Th at 3.23 Å.", "Formation energy: −0.385 eV per atom, from fcc Th (space group Fm-3m) and Si (space group Fd-3m).", "Magnetism: no moments. No lower state came from starting with parallel or opposed spins.", "Band gap (BLYP): none, so it is a metal. The density of states at the Fermi level, averaged over about 0.1 eV, is 0.52 per eV per atom."]}, "run_times": {"this_calculation": ["BLYP single point, 9 runs: from 4 s (3 atoms, 648 k-points, light settings) to 7 s (6 atoms, 400 k-points, spin-polarised, light settings) on 4 vCPUs (Intel Xeon), summing to 46 s.", "BLYP relaxation, 2 runs (3 atoms): 8 s (9×9×9 k-mesh, 6 steps) and 15 s (16×16×16 k-mesh, 5 steps) on 4 vCPUs (Intel Xeon).", "BLYP single point with band energies (3 atoms, 900 k-points, bands at 278 k-points): 6 s on 4 vCPUs (Intel Xeon).", "Together these used 5.0 vCPU-minutes."]}}